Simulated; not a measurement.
{"formula": "CoCrV4O12", "space_group": "P1", "property": "band gap", "method": {"name": "HSE06, without phonons or spin–orbit coupling", "program": "dft", "known_error": "In our tests on 44 magnetic insulators of 3d metals, HSE06 missed the measured gap, mostly an edge of absorption, by 0.7 eV on average, and was usually too wide."}, "notes": ["The least direct gap is taken within one spin.", "HSE06's band edges were sought on its k-mesh, at points where the ground state's bands lie at or near their edges, and where its own levels pointed to a narrower gap. So a place that symmetry doesn't fix is usually taken from those bands, and is only rough.", "HSE06 can hold up moments and open a false gap in a compound that is really a metal, as many with one d electron or a mixed valence are.", "Coordinates of k are in the reciprocal axes of the conventional cell.", "The remaining notes are on the crystal's structure and ground state.", "r²SCAN+U can choose the wrong magnetic order, or give one to a crystal that really has none.", "With a U, an order of the d orbitals can distort a crystal far more than it really does."], "caution": "The crystal's structure or ground state is in some doubt; see the notes after the results.", "values": {"band_gap_eV": 1.57, "gap_type": "indirect", "valence_top_at": "zone-boundary point k = (0, 0, 0.5)", "conduction_bottom_at": "zone-boundary point k = (0.5, 0, 0.5)", "least_direct_gap_eV": 1.63, "least_direct_gap_at": "near k = (0.23, 0.02, 0.48)", "sizes_of_the_largest_moments_within_atomic_spheres_μB": {"Co": 2.57, "Cr": 2.44, "V": 0.69}}, "structure": {"cell": {"a": 5.704, "b": 6.631, "c": 6.71, "alpha": 83.75, "beta": 75.36, "gamma": 74.58}, "sites": [["Co", "1a", 0, 0, 0], ["Cr", "1a", 0.5114, 0.166, 0.8267], ["V", "1a", 0.0195, 0.8805, 0.5238], ["V", "1a", 0.0247, 0.4751, 0.1045], ["V", "1a", 0.5216, 0.2855, 0.3037], ["V", "1a", 0.5296, 0.6941, 0.7028], ["O", "1a", 0.0081, 0.704, 0.9697], ["O", "1a", 0.0202, 0.9998, 0.2969], ["O", "1a", 0.1473, 0.2652, 0.9423], ["O", "1a", 0.2201, 0.4527, 0.2677], ["O", "1a", 0.3281, 0.7467, 0.5339], ["O", "1a", 0.4297, 0.8833, 0.8766], ["O", "1a", 0.4688, 0.171, 0.544], ["O", "1a", 0.542, 0.4554, 0.81], ["O", "1a", 0.6198, 0.1245, 0.0882], ["O", "1a", 0.7311, 0.4597, 0.2471], ["O", "1a", 0.8293, 0.7022, 0.5592], ["O", "1a", 0.8856, 0.0549, 0.7122]], "relaxed_in": "r²SCAN+U (U = 2.3 eV on Co, 1 eV on Cr and 1 eV on V)", "starting_structure": "a calculated one from the Alexandria database"}, "ground_state": {"method": "r²SCAN+U", "program": "dft", "energy_above_hull_meV_per_atom": 49, "band_gap_eV": 0.35, "magnetic_order": "ferrimagnetic", "kind_of_order_is_decided_in_this_method": false}, "notes_on_the_results": {"notes": ["Both edges belong to the majority spin.", "The remaining notes are on the crystal's structure and ground state.", "The crystal's relaxation began in space group C2 with 18 atoms in the primitive cell, and didn't keep that symmetry.", "The magnetic order is undecided, since the lowest states are too close to rank with confidence."]}, "run_times": {"this_property": ["HSE06 single point with band energies (18 atoms, 36 k-points, bands at 7 k-points, spin-polarised): 1.7 min on 16 vCPUs (AMD EPYC)."]}}